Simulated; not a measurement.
{"formula": "BaNi2Cu", "space_group": "R-3m", "property": "magnetic ground state among collinear orders", "method": {"name": "r²SCAN", "program": "dft", "known_error": "On metals of V to Ni other than oxides and halides in our tests, it told rightly whether a magnet has a net moment or is an antiferromagnet in 82 of 96, made strong magnets' net moments 14% too large on average, and gave moments to 13 of 22 that have no magnetic order. Its competing phases and elements may have used any of our builds. Put on one zero, their energies agreed within 0.13 meV per atom in nine of ten, but about one magnetic run in fifty ended in another state."}, "structure": {"cell": {"a": 4.156, "c": 15.872}, "sites": [["Ba", "3a", 0, 0, 0], ["Ni", "6c", 0, 0, 0.1783], ["Cu", "3b", 0, 0, 0.5]], "relaxed_in": "r²SCAN", "starting_structure": "a calculated one from the Alexandria database"}, "values": {"magnetic_order": "none", "kind_of_order_is_decided_in_this_method": true, "net_moment_μB_per_formula_unit": 0.0}, "ground_state": {"method": "r²SCAN", "program": "dft", "energy_above_hull_meV_per_atom": 18}, "notes_on_the_results": {"notes": ["No lower state came from starting with parallel or opposed spins."]}}